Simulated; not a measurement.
{"formula": "MgFeZn", "space_group": "Imma", "property": "relaxed structure and formation energy", "method": {"name": "r²SCAN", "program": "our DFT code", "known_error": "On magnetic metals in our tests, it missed measured formation enthalpies by 0.08 eV per atom and volumes by 2% on average. Its competing phases and elements may have used any of our builds. Put on one zero, their energies agreed within 0.13 meV per atom in nine of ten, but about one magnetic run in fifty ended in another state."}, "notes": ["A learned potential took the relaxation's first steps, and DFT finished it. No distortion of lower symmetry was looked for, except any that an order of spins or orbitals brings, so the crystal may be unstable against one.", "The hull is built from a list of measured and predicted phases of these elements, in the same method. Most of those were relaxed by a learned potential and then loosely by DFT, which in a few left the potential's cell as it was.", "In our tests the cohesive energies of 22 transition metals missed by 0.4 eV per atom on average, and a compound carries its elements' errors in proportion.", "The states at the Fermi level are averaged over about 0.1 eV.", "The formation energy is relative to hcp Mg, ferromagnetic bcc Fe and hcp Zn.", "Our list of phases has no other structure of this formula, so none was compared.", "r²SCAN puts the magnetic metals Cr, Fe and Co too low in energy beside many of their compounds, so one that has been made can seem unstable, most of all where that element is among its competing phases. In our tests, the formation energies of CoSb, Co₂P, Zr₂Co, HfCo₂, FeGe, FeSi and Cr₃Si lay about 0.1 to 0.2 eV per atom above measured ones, but those of Pt's alloys with Cr or Fe (CrPt₃, FePt, FePt₃ and Fe₃Pt) lay about as far below.", "r²SCAN can give a metal moments that are too large, or that the real one lacks, and can choose the wrong order."], "structure": {"cell": {"a": 5.079, "b": 5.121, "c": 7.087}, "sites": [["Mg", "4e", 0, 0.25, 0.6208], ["Fe", "4c", 0.25, 0.25, 0.25], ["Zn", "4a", 0, 0, 0]], "relaxed_in": "r²SCAN", "before_relaxation": {"source": "a guess, made by putting other elements into another crystal's structure, and relaxing or resizing it with learned potentials", "space_group": "Imma", "cell": {"a": 4.996, "b": 5.121, "c": 7.143}, "sites": [["Mg", "4e", 0, 0.25, 0.6213], ["Fe", "4c", 0.25, 0.25, 0.25], ["Zn", "4a", 0, 0, 0]]}}, "values": {"formation_energy_eV_per_atom": 0.011, "energy_above_hull_meV_per_atom": 94, "cohesive_energy_eV_per_atom": 2.6, "band_gap_eV": 0.0, "states_at_fermi_level_per_eV_per_atom": 0.47, "unenhanced_sommerfeld_coefficient_mJ_per_K2_per_mol_of_atoms": 1.1, "density_g_per_cm3": 5.24, "volume_Å3_per_atom": 15.36, "magnetic_order": "antiferromagnetic", "kind_of_order_is_decided_in_this_method": true, "net_moment_μB_per_formula_unit": 0.0, "dimensions_of_bonding": 3, "is_polar": false, "nearest_neighbours_Å": {"Fe–Zn": 2.53, "Mg–Fe": 2.92}, "neighbours": {"Mg": "6 Fe (2 at 2.92 and 4 at 3.00 Å), 6 Zn (4 at 2.97 and 2 at 2.98 Å) and 4 Mg (2 at 3.08 and 2 at 3.13 Å)", "Fe": "4 Zn at 2.53 Å, 2 Fe at 2.54 Å and 6 Mg (2 at 2.92 and 4 at 3.00 Å) [icosahedron]", "Zn": "4 Fe at 2.53 Å, 2 Zn at 2.56 Å and 6 Mg (4 at 2.97 and 2 at 2.98 Å) [icosahedron]"}, "lowest_mixture_of_other_formulas": [{"formula": "MgZn2", "space_group": "P6_3/mmc", "share_of_atoms": 0.5, "formation_energy_eV_per_atom": -0.165, "structure_is_from": "the Materials Project"}, {"formula": "Fe", "share_of_atoms": 0.333}, {"formula": "Mg", "share_of_atoms": 0.167}], "energy_above_that_mixture_meV_per_atom": 94}, "repeats": [{"of": "relaxation and ground state", "report": ["VASP relaxed MgFeZn again in r²SCAN, from our DFT code's structure but with its own starting spins, with VASP's own PAW files and energies of the elements. Our DFT code's values are in brackets.", "It has space group Imma, with a = 5.073 Å (5.079 Å), b = 5.115 Å (5.121 Å), c = 7.083 Å (7.087 Å).", "Formation energy: 0.009 eV per atom (0.011).", "Volume: 15.31 Å³ per atom (15.36).", "Gap: 0.00 eV (0.00).", "Net moment: 0.00 μB per formula unit (0.00).", "Largest site moment: 2.74 μB (2.74).", "Magnetism: antiferromagnetic, with no net moment. Spins are parallel out to 2.54 Å, and opposed in all of the Fe–Fe pairs at 4.37 Å and in all at 5.05 Å. The spins form alternating (001) layers, 3.5 Å apart. The moments within atomic spheres, whose radii are about 0.4 of each atom's shortest bond and so grow with it, are Fe ±2.74 μB.", "This is the lowest state found from ten collinear starts. On the structure relaxed from parallel spins, rougher runs with fewer k-points give the states these energies in meV per Fe, by the share of Fe–Fe pairs that are opposed: this order (none at 2.50 Å, all at 4.43 Å, none at 5.06 Å and all at 5.08 Å), −132; none at 2.50 Å, half at 4.43 Å, all at 5.06 Å and half at 5.08 Å, −52; half at 2.50 Å, all at 4.43 Å, none at 5.06 Å and half at 5.08 Å, −27; half at 2.50 Å, half at 4.43 Å, all at 5.06 Å and half at 5.08 Å, −16.1; parallel, 0; all at 2.50 Å, none at 4.43 Å, none at 5.06 Å and all at 5.08 Å, +12.4. With each relaxed and with the full k-points, this state lies 104 meV per Fe below parallel spins. The list leaves out further states, from +17.9 up."], "run_times": {"this_calculation": ["The learned potential PET-OMat, finite-difference Hessian to precondition DFT's relaxation, 6 runs: from 10 s (6 atoms) to 11 s (12 atoms) on 4 vCPUs (AMD EPYC), summing to 64 s."]}}], "notes_on_the_results": {"notes": ["The relaxed crystal is itself among the listed phases, one built by analogy with a form of MgCoZn."]}, "run_times": {"relaxation_and_ground_state": ["The learned potential PET-OMat, first guess at the structure, which DFT may not use (6 atoms): 10 s on 4 vCPUs (AMD EPYC).", "Our DFT code, r²SCAN single point, 7 runs (6 atoms): from 6 s (480 k-points, light settings) to 25 s (10×10×10 k-mesh, spin-polarised) on 4 vCPUs (AMD EPYC), summing to 86 s.", "Our DFT code, r²SCAN single point, 8 runs (spin-polarised): from 7 s (12 atoms, 240 k-points, light settings) to 20 s (12 atoms, 480 k-points) on 16 vCPUs, summing to 1.7 min.", "Our DFT code, r²SCAN relaxation, 4 runs (spin-polarised): from 11 s (6 atoms, 432 k-points, 4 steps) to 39 s (6 atoms, 10×10×10 k-mesh, 4 steps) on 16 vCPUs, summing to 76 s.", "Our DFT code, r²SCAN single point with band energies (12 atoms, 480 k-points, bands at 220 k-points, spin-polarised): 21 s on 16 vCPUs (Intel Xeon).", "Together these used 59 vCPU-minutes."]}}